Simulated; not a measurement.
{"formula": "Fr2MnBr4", "space_group": "P2_1/m", "property": "effective masses", "method": {"name": "r²SCAN+U+rVV10 without spin–orbit coupling or phonons, as the bare bands' conductivity masses, averaged over each edge's carriers at 300 K", "program": "The DFT code and BoltzTraP2 26.3.1"}, "notes": ["A carrier's mass is the harmonic mean over directions.", "The distance to the next band is the least at one k-point, among the states within 0.1 eV of the edge.", "The masses are averaged over magnetic domains.", "Spin–orbit coupling on its heavy atoms can change the masses markedly.", "The moments are held in their order, which a real crystal may have lost at 300 K. Another order, even of nearly the same energy, can halve or double a heavy mass.", "These masses can depend strongly on the U, and with the same U two codes differed by a quarter in one of our tests. Real carriers in such a crystal may hop as small polarons, which are left out.", "The remaining notes are on the crystal's structure and ground state.", "Nearly all the compounds of Fr from which the hull is built are copies of like elements' compounds, so a missing competing phase is likelier than usual.", "In our tests on five chlorides and bromides, the gap in r²SCAN with a U was up to 1.5 eV too narrow.", "r²SCAN+U+rVV10 can choose the wrong magnetic order, or give one to a crystal that really has none."], "caution": "Some of these results are doubtful; see the notes after them.", "structure": {"cell": {"a": 7.316, "b": 7.673, "c": 10.52, "beta": 110.83}, "sites": [["Fr", "2e", 0.1531, 0.25, 0.3955], ["Fr", "2e", 0.3051, 0.25, 0.9725], ["Mn", "2e", 0.6688, 0.25, 0.7669], ["Br", "2e", 0.8368, 0.25, 0.0247], ["Br", "2e", 0.9082, 0.25, 0.648], ["Br", "4f", 0.4492, 0.509, 0.7058]], "relaxed_in": "r²SCAN+U+rVV10 (U = 1.7 eV on Mn)", "starting_structure": "a guess, made by putting other elements into another crystal's structure, with its cell estimated from like compounds, by learned potentials and a fit to DFT's volumes"}, "values": {"electron_mass_mₑ": 0.36, "electron_density_of_states_mass_mₑ": 0.35, "effective_density_of_conduction_states_at_300_K_per_cm3": 5.2e+18, "distance_to_the_next_conduction_band_of_its_spin_eV": 0.42, "hole_mass_mₑ": 4.1, "hole_masses_by_direction_mₑ": {"along b": 1.6, "along [10−1]": 18, "at 20° from [101]": 29}, "hole_density_of_states_mass_mₑ": 5.3, "effective_density_of_valence_states_at_300_K_per_cm3": 3.1e+20, "distance_to_the_next_valence_band_of_its_spin_eV": 0.01}, "ground_state": {"method": "r²SCAN+U+rVV10", "program": "dft", "energy_above_hull_meV_per_atom": 29, "magnetic_order": "antiferromagnetic", "kind_of_order_is_decided_in_this_method": false}, "notes_on_the_results": {"notes": ["The magnetic cell is twice as large as the crystal's primitive cell. That folds the bands, so the next band can be the same one, brought from another wavevector.", "The remaining notes are on the crystal's structure and ground state.", "Another structure of this formula, one built by analogy in space group I4/mmm, lies 13 meV per atom below the crystal.", "The magnetic order is undecided, since the lowest states are too close to rank with confidence.", "The gap depends on the order: in r²SCAN+U+rVV10 and on the same k-points, another state, with a net moment of 5.0 μB per formula unit, has a gap that is 0.36 eV narrower."], "on_the_method": {"known_error": "We have no test on magnets or on bands as narrow as its holes', whose masses depend strongly on the functional and the U, and whose real carriers often hop as small polarons."}}, "run_times": {"this_property": ["r²SCAN+U+rVV10 single point with band energies, 6 runs (28 atoms, 40 k-points, spin-polarised): from 3.2 min (bands at 26 k-points) to 20 min (bands at 320 k-points) on 16 vCPUs (Intel Xeon), summing to 78 min.", "BoltzTraP2, band interpolation and Boltzmann transport (28 atoms, 16 bands, 559 irreducible k-points): 20 s on 4 vCPUs (AMD EPYC).", "Together these used 21 vCPU-hours."]}}